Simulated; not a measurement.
{"formula": "BaZrSe3", "space_group": "Pnma", "property": "spin–orbit splittings at the band edges", "method": {"name": "r²SCAN with spin–orbit coupling", "program": "dft", "known_error": "In our tests on 11 semiconductors with no atom heavier than tellurium, r²SCAN's split-off energies were typically 5% under the measured ones (in Carrier and Wei, arXiv:cond-mat/0403409), while its gaps are usually too narrow, and its spin splittings have had only one test against measurement (Sakano et al., arXiv:1205.3005)."}, "notes": ["The bands, and so the gap, were made self-consistent with spin–orbit coupling, with no atom moved.", "The crystal has an inversion, which with time reversal keeps every level twofold, so no band's spins are split."], "caution": "Some of these results are doubtful; see the notes after them.", "structure": {"cell": {"a": 7.475, "b": 10.418, "c": 7.222}, "sites": [["Ba", "4c", 0.0668, 0.25, 0.482], ["Zr", "4a", 0, 0, 0], ["Se", "4c", 0.4959, 0.25, 0.5732], ["Se", "8d", 0.2018, 0.5374, 0.6998]], "relaxed_in": "r²SCAN+rVV10", "starting_structure": "a calculated one from the Open Quantum Materials Database"}, "values": {"r²SCAN_gap_without_the_coupling_eV": 1.01, "r²SCAN_gap_with_the_coupling_eV": 0.86, "valence_top_at": "Γ", "conduction_bottom_at": "Γ", "valence_spin_splitting_meV": 0, "valence_spin_splitting_coefficient_α_eV_Å": 0, "conduction_spin_splitting_meV": 0, "conduction_spin_splitting_coefficient_α_eV_Å": 0}, "ground_state": {"method": "r²SCAN+rVV10", "program": "dft", "energy_above_hull_meV_per_atom": 27, "magnetic_order": "none"}, "notes_on_the_results": {"notes": ["Without the coupling, the valence edge at Γ has three levels within 1.0 meV. With it, the second pair of levels there lies 1.6 meV lower than the first, and the third 355 meV lower. The closest fit to one threefold level has a split-off energy of 354 meV. That doesn't count as a value, since without the coupling another level lies only 274 meV beyond them, and may be among those pairs.", "Without the coupling, the conduction edge isn't a threefold level that lies clear of the other bands, so it gets no split-off energy.", "The remaining notes are on the crystal's structure and ground state.", "The crystal lies 27 meV per atom above another structure of this formula, one from the Materials Project in space group Pnma too but with its atoms arranged differently.", "At its size, the gap in r²SCAN+rVV10 is typically 20 to 40% too narrow, by our tests, and can be under half the real one."]}, "run_times": {"this_property": ["r²SCAN single point, 2 runs (20 atoms): 24 s (24 k-points) and 41 s (72 k-points) on 4 vCPUs (Intel Xeon).", "r²SCAN single point with band energies, 2 runs (20 atoms, 24 k-points): 13 s (bands at 18 k-points) and 21 s (bands at 42 k-points) on 16 vCPUs (Intel Xeon).", "r²SCAN+SOC single point with band energies (20 atoms, 24 k-points, with a search for the band edges over many further k-points): 73 s on 16 vCPUs (Intel Xeon).", "Together these used 33 vCPU-minutes."]}}